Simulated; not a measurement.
{"formula": "BaCu2SnS4", "space_group": "P3_121", "property": "point defect", "of": {"defect": "Fe on Sn's site"}, "method": {"name": "HSE06 supercell at one k-point, with the atoms held where r²SCAN left them after a search in PBEsol, and corrected for its size", "program": "VASP 6.6.1, with our DFT code for the band gap and the permittivities, and pydefect 0.10.1 for the correction", "known_error": "Twelve levels of V to Ni in five semiconductors, none an oxide or halide, lay 0.2 eV too near the valence band on average and up to 0.75."}, "notes": ["Charges from +2 to −4 were calculated, in a supercell of 72 atoms whose images lie 11.1 Å apart. There, at one mean-value k-point, away from Γ, VASP relaxed 37 defect structures with PBEsol, and then, with r²SCAN, the best at each charge that the defect held. A relaxation stops, often at its first step in the second functional, once it is predicted to gain under 4 meV more in the first or 8 meV in the second, and that gain is counted. One that runs out of steps may have up to 50 meV left. The size correction (after Kumagai and Oba) uses a static permittivity of 11.2 to 11.8 by axis.", "Only the nearest neighbours are listed, so longer bonds may be left out.", "The remaining notes are on the crystal's structure and ground state.", "r²SCAN puts Cu's and Ag's filled d levels too high, so such a compound's gap is typically 0.6 to 1.1 eV too narrow, and can close."], "caution": "Some of these results are doubtful; see the notes after them.", "values": {"host_band_gap_eV": 1.6, "stable_charges": [0, -1, -2], "transition_levels": [{"charges": "0/-1", "above_valence_band_eV": 0.25, "below_conduction_band_eV": 1.36}, {"charges": "-1/-2", "above_valence_band_eV": 1.56, "below_conduction_band_eV": 0.04}]}, "structure": {"cell": {"a": 6.389, "c": 15.718}, "sites": [["Ba", "3a", 0.4261, 0, "1/3"], ["Cu", "6c", 0.0635, 0.4321, 0.4214], ["Sn", "3b", 0.2945, 0, "5/6"], ["S", "6c", 0.0601, 0.5582, 0.0469], ["S", "6c", 0.1124, 0.7653, 0.502]], "relaxed_in": "r²SCAN", "starting_structure": "a calculated one from the Materials Project"}, "ground_state": {"method": "r²SCAN", "program": "our DFT code", "energy_above_hull_meV_per_atom": 0, "magnetic_order": "none"}, "notes_on_the_results": {"notes": ["VASP then ran HSE06 on five of the defect's structures and on the perfect cell, with the atoms held. Those are the states that were stable in r²SCAN or might become so, with any other spin that lay lowest in PBEsol but that neither of the two could hold, and the hybrid hasn't tested any other charge. The valence-band top is the perfect cell's highest level, moved by r²SCAN's step from its k-point to the true top, and the gap of 1.6 eV is HSE06's by our DFT code. These values leave out spin–orbit coupling, which narrows the ground state's gap by 0.02 eV.", "As the Fermi level rises through the gap, the defect's charge goes from 0 to −1, then −2. (0/−1) lies 0.25 eV above the valence-band top and 1.36 eV below the conduction-band bottom. (−1/−2) lies 1.56 eV above the valence-band top and 0.04 eV below the conduction-band bottom. No positive state was found to be stable in the gap.", "Counting from the valence-band top, the study from r²SCAN's energies, in the same gap, has (0/−1) at 0.79 eV. Not all of that study's levels are settled.", "At a charge of −2, with four unpaired electrons and 94% of the atoms' spin on one Fe, it has 4 S at 2.34 Å, where Sn had 4 S at 2.43 Å. At a charge of −1, with five unpaired electrons and 84% of the atoms' spin on one Fe, it has 4 S at 2.31 Å, where Sn had 4 S at 2.43 Å. At a charge of 0, with four unpaired electrons and 85% of the atoms' spin on one Fe, it has 4 S at 2.29 Å, where Sn had 4 S at 2.43 Å.", "In HSE06 some of the charge is in a band at a charge of +2, so that state is left out.", "At a charge of −4 at least one starting structure didn't settle, or rearranged the whole cell, and is left out. Where Fe has a partly filled d or f shell, its levels are less sure, since its structures and spins come from semilocal functionals, and a hybrid too can misplace such a shell. That near the conduction-band bottom, and at so high a charge, (−1/−2) may not lie in the gap at all, given the error of the correction for the cell's size."]}, "run_times": {"this_property": ["Our DFT code, HSE06 single point with band energies (24 atoms, 36 k-points, bands at 1 k-point): 5.0 min on 16 vCPUs (AMD EPYC).", "Our DFT code, r²SCAN single point with band energies (24 atoms, 50 k-points, bands at 4 k-points): 34 s on 4 vCPUs (AMD EPYC).", "Our DFT code, r²SCAN DFPT Γ-point phonons, permittivity and Born charges with their ground state (24 atoms, 72 k-points, further k-points of its own for the field's response): 6.9 min on 16 vCPUs (Intel Xeon 6975P-C).", "pydefect, finite-size charge corrections, 44 runs: 2 to 3 s each on 4 vCPUs, summing to 1.7 min.", "Its runs, timed or not, include those on the perfect crystal, and the semilocal search for the defect's structures."]}}